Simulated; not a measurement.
{"formula": "NaMo2(PO4)3", "space_group": "C2", "property": "a calculation that gave no result", "of": {"calculation": "magnetocrystalline anisotropy", "settings": {"functional": "r2SCAN", "self-consistent": false}}, "method": {"name": "magnetocrystalline anisotropy, for the crystal as relaxed in r²SCAN+U (U = 2.7 eV on Mo)", "program": "dft"}, "notes": ["The remaining notes are on the crystal's structure and ground state.", "The gap in r²SCAN+U may be too narrow, but a U on Mo or W can also open a gap in a crystal that is really a metal.", "r²SCAN+U can choose the wrong magnetic order, or give one to a crystal that really has none.", "With a U, an order of the d orbitals can distort a crystal far more than it really does."], "structure": {"cell": {"a": 15.146, "b": 8.654, "c": 8.919, "beta": 124.48}, "sites": [["Na", "4c", 0.2475, 0, 0.2507], ["Mo", "4c", 0.1058, 0.4968, 0.318], ["Mo", "4c", 0.1056, 0.9974, 0.8186], ["P", "2a", 0, 0.2067, 0], ["P", "2b", 0, 0.2889, 0.5], ["P", "4c", 0.1437, 0.8529, 0.4968], ["P", "4c", 0.1454, 0.64, 0.9983], ["O", "4c", 0.0416, 0.9127, 0.3217], ["O", "4c", 0.0475, 0.5766, 0.8246], ["O", "4c", 0.0614, 0.1894, 0.6719], ["O", "4c", 0.0631, 0.305, 0.174], ["O", "4c", 0.0834, 0.1078, 0.0003], ["O", "4c", 0.0828, 0.3891, 0.4982], ["O", "4c", 0.1459, 0.8828, 0.6662], ["O", "4c", 0.1481, 0.5986, 0.1674], ["O", "4c", 0.1523, 0.6756, 0.4867], ["O", "4c", 0.1523, 0.8171, 0.9948], ["O", "4c", 0.2372, 0.9266, 0.5029], ["O", "4c", 0.2436, 0.5718, 0.011]], "relaxed_in": "r²SCAN+U (U = 2.7 eV on Mo)", "starting_structure": "a measured one from the Crystallography Open Database"}, "ground_state": {"method": "r²SCAN+U", "program": "dft", "energy_above_hull_meV_per_atom": 0, "magnetic_order": "antiferromagnetic"}, "notes_on_the_results": {"notes": ["The anisotropy is not settled, since second variation couldn't be solved, and self-consistent runs alone aren't made for an order of so low a symmetry. The finest k-mesh has 18 points, with a smearing of 0.05 eV.", "The remaining notes are on the crystal's structure and ground state.", "The crystal's relaxation began in space group R-3c with 36 atoms in the primitive cell, and didn't keep that symmetry."]}, "run_times": {"this_calculation": ["r²SCAN single point with force-theorem magnetic anisotropy, stopped by an error (72 atoms, 12 k-points, spin-polarised): 7.5 min on 16 vCPUs (AMD EPYC).", "r²SCAN single point, 2 runs (72 atoms, spin-polarised): 79 s (12 k-points) and 99 s (18 k-points) on 16 vCPUs (AMD EPYC).", "pymatgen, Ewald sums of magnetic dipoles: 1 s on 4 vCPUs (AMD EPYC).", "Together these used 2.8 vCPU-hours."]}}